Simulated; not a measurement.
{"material": "amorphous SiO₂/largely crystalline HfO₂ with an oxide layer of 50% B and 50% Dy", "family": "dipole layers between amorphous silica and largely crystalline hafnia", "design": {"dopant": "B", "codopant": "Dy", "share": 50}, "added_cations_1e14_per_cm2": {"B": 3.63, "Dy": 3.63}, "method": "Learned potentials made this structure. NEP89 quenched the two films, and PET-MAD relaxed them, and then, with every mass set to 25 u, melted the middle of the stack at 5000 K, held it at 3200 K for 4.5 ps, cooled it to 1400 K in 9 ps and then to 100 K, and relaxed it. r²SCAN in our DFT code at 500 eV (PAW, Γ point, dipole correction) then relaxed it for up to 12 steps, towards 0.12 eV/Å. Atoms tagged 0 stayed where the potentials put them, and those tagged 2 moved as one body. The undoped stacks' and crystalline oxides' values were calculated beforehand in our DFT code, with the same PAW files. A threshold shift is the vacuum step of a blank, which is the same stack with a layer of HfO₂, less this stack's. The learned potential is poor for open 4f shells, so it melted Y in place of Dy, and only the DFT relaxation tells the two apart. There Dy is trivalent, with its 4f electrons held in the core, so their levels are left out of the gap.", "check_against_measurements": "This method missed its check: for six elements, differences between mean shifts were 0.32 V off, where 0.25 was allowed and predicting no change gives 0.44. That supports a large change's direction, and not its size. The other quantities are unchecked. No measured shift was compared for B. Measured with Dy alone, in other stacks: about −0.25 V from a 1 nm cap, of which an unknown share reached the interface (Van Elshocht et al., Journal of Vacuum Science and Technology B 27, 209, 2009).", "limits": "There is no silicon channel, gate metal or fixed charge, and the layer was put at the interface by hand. The potentials have no explicit long-range electrostatics. PET-MAD's energies favour large dipoles more than r²SCAN's do, so it probably exaggerates differences between layers. The slab's free faces can set its gap. The melt's height is fixed by an assumed volume for each oxide, which the added thickness mostly repeats.", "note": "This is one small glass. Its step scatters from glass to glass by 0.6 to 1.2 V, depending on the layer, so only the mean of many is a prediction. A state's shares are as our DFT code divides it among the atoms, and another division would give other shares.", "caution": "Some of these results are doubtful; see the notes after them.", "zero_of_the_shifts": "The blank only adds HfO₂ to HfO₂, which should shift nothing, yet its vacuum step lies 0.26 ± 0.05 V from that of the stack with no layer, for an unknown cause. So the zero of these shifts is unsure by about that much, and those from the blank were mostly more negative than the measured ones.", "threshold_shift_of_all_cells_V": {"mean": -0.361, "standard_error": 0.077, "cells": 128, "mean_from_the_stack_with_no_layer": -0.097}, "r2SCAN": {"vacuum_step_hafnia_less_silica_eV": -1.625, "slab_gap_eV": 3.741, "highest_filled_state_shares": {"O": 0.93, "Si": 0.0, "Hf": 0.0, "Dy": 0.03, "B": 0.04}, "lowest_empty_state_shares": {"O": 0.4, "Si": 0.0, "Hf": 0.6, "Dy": 0.0, "B": 0.0}, "threshold_shift_V": 0.741, "largest_force_left_eV_per_angstrom": 0.642, "dopants": {"B": {"effective_coordination_number": 2.95, "oxygen_bond_angstrom": 1.377, "share_of_its_oxygens_on_Si": 0.0, "share_of_its_oxygens_on_Hf": 0.4}, "Dy": {"effective_coordination_number": 4.98, "oxygen_bond_angstrom": 2.244, "share_of_its_oxygens_on_Si": 0.2, "share_of_its_oxygens_on_Hf": 0.47}}, "Si_O_Si_bridges": 48, "oxygens_on_one_Si": 1, "O_O_bonds": 0}, "structure_from_the_learned_potentials": {"cell_angstrom": [10.5, 10.5, 29.0], "elements": "O Si O O O O Si O O O Si O O Si O O Si Si Si O O Si O O O Si Si O Si O O O Si O O Si Si O O Si O Si O Si O O O O Si Si O O Si O O Si O O Si O O O O O O O Si O O O Si O O O Hf O O O O O Hf O O Hf O O Hf O O O Hf O O O Hf O O O Hf O Hf O O O O O O O O O O O Hf O O Hf Hf Hf O O Hf O O Hf Hf Hf Hf Hf Hf Hf O O O Hf Hf Hf O O O O O O Hf O O O O Dy Dy O O B B O B Dy O O Dy O O O B O", "tags": "01001000101100110111010010110011010010011000100000010010000101110110111111221222111211221221211221211122211212222211212222212122211111112111121211111111111111111111", "positions_angstrom": [[7.891, 5.193, 6.409], [9.324, 1.848, 10.478], [6.822, 0.282, 8.139], [1.609, 0.13, 8.09], [1.907, 1.483, 10.349], [0.536, 1.276, 5.968], [8.693, 3.921, 7.073], [8.406, 7.182, 8.11], [3.512, 9.108, 11.996], [0.491, 7.145, 8.003], [8.763, 4.714, 10.188], [7.804, 1.725, 9.952], [2.058, 3.404, 5.459], [9.74, 7.282, 9.049], [9.641, 6.108, 10.198], [7.05, 8.905, 10.007], [4.563, 2.6, 8.348], [2.347, 8.14, 11.384], [3.101, 5.18, 11.965], [7.242, 5.031, 10.718], [5.439, 8.671, 7.842], [9.946, 9.422, 11.232], [3.94, 5.146, 5.321], [1.858, 6.798, 5.73], [3.034, 5.304, 10.223], [4.308, 0.776, 6.019], [5.974, 6.004, 11.103], [0.929, 8.926, 11.678], [6.03, 9.64, 8.993], [7.02, 7.79, 5.936], [6.045, 9.822, 12.251], [4.005, 1.174, 11.987], [7.302, 1.797, 8.405], [9.816, 8.751, 9.744], [4.41, 7.724, 5.575], [0.564, 7.515, 6.406], [7.109, 8.732, 11.624], [9.622, 7.086, 5.779], [4.414, 2.258, 5.27], [3.158, 2.243, 11.07], [9.774, 0.563, 11.376], [1.221, 1.483, 8.892], [6.127, 2.892, 8.446], [3.434, 6.524, 6.056], [4.845, 5.372, 12.146], [3.928, 3.719, 7.393], [5.436, 10.142, 5.662], [4.317, 1.161, 7.611], [8.194, 6.815, 6.53], [3.628, 3.622, 5.804], [8.135, 2.38, 7.121], [2.379, 6.724, 12.15], [0.884, 2.815, 6.388], [3.536, 6.479, 7.666], [10.138, 1.598, 9.107], [1.424, 10.497, 6.468], [8.848, 4.271, 8.634], [2.868, 0.084, 5.731], [5.616, 8.594, 6.226], [9.418, 3.418, 10.996], [0.703, 9.109, 6.149], [6.597, 7.234, 11.984], [2.691, 3.522, 11.895], [4.857, 10.233, 9.951], [10.112, 3.799, 6.3], [4.085, 2.687, 9.848], [3.601, 6.52, 9.31], [1.507, 2.741, 7.905], [5.2, 6.556, 9.782], [8.652, 8.895, 12.094], [4.601, 10.216, 11.563], [2.782, 7.864, 9.822], [8.42, 8.93, 18.046], [5.821, 9.426, 16.489], [10.085, 0.607, 22.2], [8.338, 9.991, 21.913], [10.099, 8.683, 19.916], [6.586, 9.669, 23.725], [8.336, 7.267, 21.721], [8.333, 2.017, 21.714], [10.053, 4.867, 18.261], [3.426, 9.501, 16.443], [8.353, 0.916, 18.027], [4.835, 8.521, 23.302], [10.136, 6.163, 19.976], [7.937, 3.496, 14.672], [1.334, 8.523, 23.306], [1.334, 4.744, 21.916], [6.542, 3.414, 19.707], [4.834, 9.992, 21.911], [8.334, 3.268, 23.3], [8.377, 3.665, 17.987], [8.335, 4.742, 21.914], [1.501, 6.337, 18.09], [8.332, 7.502, 19.568], [3.086, 1.976, 23.669], [3.089, 7.227, 23.678], [10.244, 3.366, 14.188], [6.585, 5.856, 22.205], [3.049, 0.863, 20.024], [10.031, 10.13, 18.499], [4.883, 6.099, 18.132], [4.832, 4.744, 21.914], [6.582, 7.228, 23.673], [6.584, 1.976, 23.668], [3.073, 6.125, 20.073], [1.192, 0.951, 18.123], [4.831, 7.268, 21.718], [3.256, 8.628, 19.369], [4.832, 2.018, 21.714], [10.081, 1.975, 23.672], [1.334, 9.993, 21.913], [3.084, 0.607, 22.199], [1.331, 7.27, 21.723], [1.183, 8.939, 17.915], [8.318, 2.31, 19.558], [8.336, 8.52, 23.304], [3.117, 4.854, 18.261], [3.083, 9.669, 23.726], [1.331, 2.02, 21.716], [4.833, 3.268, 23.299], [10.086, 9.667, 23.729], [10.082, 7.225, 23.682], [1.336, 7.56, 19.624], [10.084, 5.858, 22.208], [1.329, 2.371, 19.599], [1.333, 3.27, 23.302], [6.586, 0.605, 22.198], [3.083, 5.858, 22.206], [6.727, 10.131, 18.202], [4.824, 3.464, 17.791], [3.151, 3.388, 19.774], [6.593, 0.854, 19.977], [6.667, 4.873, 18.184], [4.84, 7.326, 19.68], [4.848, 2.236, 19.566], [6.584, 4.416, 23.727], [10.075, 3.41, 19.815], [6.381, 8.631, 19.48], [1.353, 3.747, 18.037], [6.627, 6.133, 20.055], [10.084, 4.416, 23.73], [2.848, 10.28, 18.25], [3.083, 4.416, 23.729], [2.91, 5.014, 13.693], [9.186, 5.52, 14.366], [0.244, 7.223, 15.18], [4.657, 1.929, 16.033], [2.06, 7.441, 16.209], [4.784, 0.771, 18.062], [2.737, 2.147, 15.753], [4.634, 8.86, 16.076], [9.162, 4.099, 14.403], [8.332, 6.167, 18.11], [10.082, 6.048, 15.258], [1.615, 3.827, 15.088], [6.633, 5.011, 16.1], [5.582, 3.444, 14.77], [4.687, 5.607, 14.708], [10.024, 0.884, 20.078], [3.045, 5.326, 16.253], [4.416, 7.694, 15.417], [6.791, 3.97, 15.195], [10.466, 5.144, 16.279]]}, "structure_after_r2SCAN": {"cell_angstrom": [10.5, 10.5, 29.0], "elements": "O Si O O O O Si O O O Si O O Si O O Si Si Si O O Si O O O Si Si O Si O O O Si O O Si Si O O Si O Si O Si O O O O Si Si O O Si O O Si O O Si O O O O O O O Si O O O Si O O O Hf O O O O O Hf O O Hf O O Hf O O O Hf O O O Hf O O O Hf O Hf O O O O O O O O O O O Hf O O Hf Hf Hf O O Hf O O Hf Hf Hf Hf Hf Hf Hf O O O Hf Hf Hf O O O O O O Hf O O O O Dy Dy O O B B O B Dy O O Dy O O O B O", "tags": "01001000101100110111010010110011010010011000100000010010000101110110111111221222111211221221211221211122211212222211212222212122211111112111121211111111111111111111", "positions_angstrom": [[7.891, 5.193, 6.409], [9.329, 1.828, 10.481], [6.822, 0.282, 8.139], [1.609, 0.13, 8.09], [1.903, 1.491, 10.353], [0.536, 1.276, 5.968], [8.693, 3.921, 7.073], [8.406, 7.182, 8.11], [3.505, 9.11, 11.988], [0.491, 7.145, 8.003], [8.84, 4.705, 10.18], [7.81, 1.741, 9.951], [2.058, 3.404, 5.459], [9.74, 7.282, 9.049], [9.705, 6.101, 10.19], [7.052, 8.932, 10.026], [4.563, 2.6, 8.348], [2.353, 8.141, 11.365], [3.203, 5.202, 11.894], [7.319, 5.036, 10.675], [5.439, 8.671, 7.842], [9.941, 9.4, 11.243], [3.94, 5.146, 5.321], [1.858, 6.798, 5.73], [3.048, 5.288, 10.189], [4.308, 0.776, 6.019], [6.043, 5.993, 10.988], [0.927, 8.89, 11.673], [6.03, 9.64, 8.993], [7.02, 7.79, 5.936], [6.032, 9.81, 12.293], [4.02, 1.164, 11.968], [7.302, 1.797, 8.405], [9.793, 8.743, 9.754], [4.41, 7.724, 5.575], [0.564, 7.515, 6.406], [7.108, 8.729, 11.635], [9.622, 7.086, 5.779], [4.414, 2.258, 5.27], [3.173, 2.217, 11.045], [9.767, 0.532, 11.364], [1.221, 1.483, 8.892], [6.127, 2.892, 8.446], [3.434, 6.524, 6.056], [4.966, 5.221, 11.965], [3.928, 3.719, 7.393], [5.436, 10.142, 5.662], [4.317, 1.161, 7.611], [8.194, 6.815, 6.53], [3.628, 3.622, 5.804], [8.135, 2.38, 7.121], [2.457, 6.725, 12.121], [0.884, 2.815, 6.388], [3.536, 6.479, 7.666], [10.139, 1.584, 9.106], [1.424, 10.497, 6.468], [8.848, 4.271, 8.634], [2.868, 0.084, 5.731], [5.616, 8.594, 6.226], [9.474, 3.403, 10.988], [0.703, 9.109, 6.149], [6.588, 7.218, 11.922], [2.768, 3.488, 11.947], [4.853, 10.22, 9.955], [10.112, 3.799, 6.3], [4.088, 2.702, 9.848], [3.609, 6.524, 9.286], [1.507, 2.741, 7.905], [5.218, 6.56, 9.715], [8.645, 8.88, 12.117], [4.6, 10.198, 11.558], [2.795, 7.861, 9.808], [9.226, 8.166, 17.342], [6.617, 8.638, 15.806], [10.901, -0.144, 21.478], [9.153, 9.24, 21.191], [10.919, 7.924, 19.188], [7.401, 8.918, 23.003], [9.152, 6.516, 20.999], [9.148, 1.267, 20.991], [10.876, 4.123, 17.589], [4.268, 9.15, 15.589], [9.159, 0.157, 17.307], [5.65, 7.771, 22.58], [10.943, 5.408, 19.263], [8.489, 2.687, 13.938], [2.15, 7.772, 22.584], [2.149, 3.994, 21.193], [7.373, 2.648, 19.007], [5.65, 9.241, 21.188], [9.15, 2.518, 22.577], [9.208, 2.912, 17.262], [9.151, 3.992, 21.191], [2.307, 5.543, 17.411], [9.14, 6.746, 18.834], [3.901, 1.225, 22.947], [3.905, 6.476, 22.956], [10.838, 2.557, 13.727], [7.4, 5.105, 21.482], [3.845, 0.086, 19.294], [10.844, 9.357, 17.763], [5.688, 5.296, 17.436], [5.648, 3.993, 21.192], [7.397, 6.477, 22.951], [7.399, 1.226, 22.945], [3.892, 5.387, 19.379], [1.988, 0.189, 17.4], [5.646, 6.518, 20.996], [4.1, 7.858, 18.581], [5.648, 1.267, 20.991], [10.897, 1.224, 22.95], [2.15, 9.242, 21.19], [3.9, -0.144, 21.476], [2.147, 6.52, 21.001], [2.0, 8.162, 17.183], [9.136, 1.543, 18.832], [9.152, 7.77, 22.582], [3.919, 4.059, 17.64], [3.899, 8.918, 23.004], [2.147, 1.269, 20.994], [5.649, 2.518, 22.577], [10.902, 8.917, 23.007], [10.898, 6.475, 22.959], [2.171, 6.819, 18.886], [10.9, 5.108, 21.485], [2.119, 1.582, 18.883], [2.148, 2.52, 22.579], [7.402, -0.146, 21.476], [3.899, 5.108, 21.484], [7.533, 9.373, 17.48], [5.65, 2.651, 17.12], [3.946, 2.596, 19.101], [7.42, 0.09, 19.275], [7.472, 4.086, 17.495], [5.658, 6.565, 18.951], [5.668, 1.451, 18.852], [7.399, 3.666, 23.005], [10.872, 2.663, 19.123], [7.191, 7.864, 18.75], [2.122, 2.971, 17.349], [7.444, 5.368, 19.334], [10.899, 3.665, 23.007], [3.64, 9.518, 17.487], [3.898, 3.666, 23.007], [3.151, 5.058, 13.583], [9.735, 4.708, 13.834], [0.55, 6.65, 14.559], [5.341, 1.096, 15.312], [2.527, 6.435, 15.334], [5.618, 0.012, 17.378], [3.43, 1.452, 15.106], [5.339, 8.234, 15.432], [9.74, 3.296, 13.828], [9.141, 5.404, 17.386], [10.636, 5.381, 14.621], [2.281, 3.093, 14.454], [7.33, 4.246, 15.408], [6.13, 2.76, 14.086], [5.33, 4.958, 14.305], [10.838, 0.125, 19.355], [3.847, 4.343, 15.691], [4.986, 6.984, 14.999], [7.37, 3.212, 14.482], [11.362, 4.568, 15.563]]}, "notes_on_the_results": {"known_limit": "Where our DFT code holds a lanthanide's 4f shell in the core, it uses pslibrary's PAW files with an added f projector. That projector was set by agreement with VASP, so a repeat in VASP isn't wholly independent. "}, "run_times": ["melt and quench of 2 cells with the learned potential PET-MAD, 64 runs (164 atoms): 2,063 to 5,415 s each on 4 vCPUs (AMD EPYC, Intel Xeon).", "r²SCAN relaxation in our DFT code, 128 runs (164 atoms): 121 to 945 s each on 16 vCPUs (AMD EPYC, Intel Xeon).", "HSE06 single point in our DFT code, 4 runs (164 atoms): 488 to 1,310 s each on 16 vCPUs (AMD EPYC, Intel Xeon)."]}